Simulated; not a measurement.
{"step": "Ir(CH3C(O)CHC(CH2)O)* → Ir* + CH3C(O)CHC(CH2)O*", "face": "Ir(100)", "about": "Part of a network of reactions for the thermal atomic layer deposition of Ir on itself. The slab was cut from the crystal at rev-vdW-DF2's lattice (a = 3.859 Å), and is 7.7 Å thick, with its lowest 60% of atoms held. In rev-vdW-DF2 its surface energy is 22% above that of the lowest face that was tried, (111). In rev-vdW-DF2's tests of this slab with Cl, CO and an adatom, a finer k-mesh than the energies' moved an energy of adsorption by up to 0.009 eV (0.5%), a wider cell (where the site was the same) by 0.02 eV (0.9%), and more held layers by 0.06 eV (3.3%), where the percentages are of those energies' mean size. This face is as it was cut. A real clean Ir(100) takes on a denser, nearly hexagonal top layer, which many adsorbates undo, and which wasn't calculated.", "method": "Plane-wave PAW DFT in our DFT code. rev-vdW-DF2 made the structures and vibrations, from starts that learned potentials proposed, and r²SCAN+rVV10, optB88-vdW and RPBE are single points on those structures. optB88-vdW is close kin to rev-vdW-DF2, so their agreement shows little, and RPBE has no dispersion, so it binds large fragments too weakly. A star marks what is adsorbed. Each fragment is alone in its cell on a clean face, where a film that grows is crowded and rough. Energies are electronic, with no zero-point energy unless they say so. The slab is Ir80, with its lowest 48 atoms held, in a cell of 1.19 nm² by 25 Å, with a dipole correction. Its k-mesh is 2×2 shifted for structures and 3×3 shifted for energies, which are extrapolated from a Gaussian smearing of 0.2 eV. Each energy had a search for lower electronic states. rev-vdW-DF2's also tested for a magnet, and the other methods have spin only where it found one. Wavenumbers are with the slab held still, so by the reduced mass the stretch of a bond to one of its atoms is too low, by up to about half where that atom is much the lighter. Reactants and products are each at their lowest found, and apart, from runs that aren't among those timed here. Atoms count as bonded within 1.22 times the sum of their covalent radii plus 0.1 Å, and hollows of different stacking aren't told apart.", "search": "The learned potential PET-MAD began 32 scans, and refined the lowest, which it also tried at 24 other places. Another learned potential climbed from 32 copies of the lowest tops. DFT tried 1 of the lowest paths, and a lower one may exist. Moves between sites and conformers are taken to be faster than the step. One calculator jumped between all these structures, which is the likely cause of any warning on its trajectory's energy.", "known_errors": ["Against 15 barriers of small molecules on Ru, Rh, Ir and NiAl, derived from measurements (three are those of functionals that match molecular beams, one of them RPBE), the mean absolute error was 0.41 eV (46% of the mean size) in rev-vdW-DF2, 0.50 (55%) in r²SCAN+rVV10, 0.35 (39%) in optB88-vdW and 0.16 (18%) in RPBE. On average rev-vdW-DF2 put the 7 from the gas 0.56 eV (77%) too low, the 5 splittings on the surface 0.29 eV (31%) too low and the 3 recombinations 0.28 eV (22%) too high. In rev-vdW-DF2, 29 differences between them of over 0.2 eV (0.87 on average) were 58% off, and 86% had the right sign. So rev-vdW-DF2 missed our pass mark (0.2 eV and 25%, with differences under 50% off and 85% right in sign). RPBE met it. Trends between faces are barely tested. No measured case had a halogen, a precursor or a large ligand, or was on Mo or a silicide.", "In all 26 whole reactions that were checked against tabulated enthalpies (of metal halides, carbonyls and RuO₄), all four methods put the way from the gaseous precursor to the film too far uphill, by a mean 1.6 to 1.9 eV a molecule (47% to 57% of the mean size). Their spread doesn't show this error, and how it's shared among the steps is unknown.", "A random 162 steps were searched again on PET-MAD alone, about three times as hard and from another seed. In rev-vdW-DF2 its top was over 0.1 eV lower (about 14% of a typical barrier) in 24, and that much higher in 11. Only 10 of the lower ones were converged saddles that lead to the products, and those were at most 0.5 eV lower.", "As a test of the program alone, VASP made r²SCAN+rVV10 single points on the same structures for 1099 steps of smaller fragments without spin. Its barriers differed from our DFT code's by a mean 0.004 eV (0.6% of their mean size), and by at most 0.03."], "outcome": "The top is a saddle that was converged on DFT's forces, with a negative curvature along its mode. DFT relaxations from its two sides gave the structures before and after it. Those could stop at 0.05 eV/Å, so either may be a shelf and no true minimum.", "top_above_the_reactants_eV": {"rev-vdW-DF2": 0.71, "r²SCAN+rVV10": 0.73, "optB88-vdW": 0.69, "RPBE": 0.73, "range": "0.04 eV, 6% of their mean size (0.04 eV without RPBE)"}, "reaction_energy_eV": {"rev-vdW-DF2": 0.03, "r²SCAN+rVV10": 0.0, "optB88-vdW": 0.08, "RPBE": 0.24, "range": "0.24 eV, of values near zero (0.08 eV without RPBE)", "signs": "too near zero to tell"}, "rates": {"about": "By transition-state theory, at kT/h over the highest in free energy of the top and the two sides, with no tunnelling, diffusion or count of equivalent paths. Where two fragments meet, a constant is per site, and is to be multiplied by both coverages. The adsorbate's atoms vibrate harmonically on a rigid slab, with imaginary modes and those under 50 cm⁻¹ raised to that, which understates the entropy of what is loosely bound.", "°C": [200, 300, 400], "forward": {"rev-vdW-DF2_zero_point_change_to_the_top_eV": -0.02, "rev-vdW-DF2_prefactor_over_the_top_at_300_°C_per_s": "4.1e+12", "log10_rate_constant_per_s": {"rev-vdW-DF2": [5.3, 6.6, 7.5], "r²SCAN+rVV10": [5.0, 6.3, 7.3], "optB88-vdW": [5.4, 6.7, 7.6], "RPBE": [5.0, 6.3, 7.3], "range": [0.4, 0.4, 0.3], "range_without_RPBE": [0.4, 0.4, 0.3]}}, "backward": {"rev-vdW-DF2_zero_point_change_to_the_top_eV": -0.02, "rev-vdW-DF2_prefactor_over_the_top_at_300_°C_per_s": "3.8e+13", "log10_rate_constant_per_s": {"rev-vdW-DF2": [6.5, 7.8, 8.7], "r²SCAN+rVV10": [6.0, 7.4, 8.3], "optB88-vdW": [7.2, 8.4, 9.2], "RPBE": [8.5, 9.4, 10.1], "range": [2.5, 2.0, 1.8], "range_without_RPBE": [1.2, 1.0, 0.9]}}}, "in_rev-vdW-DF2": {"apart": {"Ir(CH3C(O)CHC(CH2)O)*": "Ir to 4 Ir; C to 1 Ir (×2); O to 2 Ir", "Ir*": "Ir to 4 Ir", "CH3C(O)CHC(CH2)O*": "C to 1 Ir (×3); O to 2 Ir (×2)"}, "along_the_path": {"before": {"eV_against_the_top_on_the_structures_mesh": -0.31, "parting_Ir1–O14_Å": 2.15, "bonded": "Ir to 4 Ir; C to 1 Ir (×2); O to 1 Ir"}, "top": {"eV_against_the_top_on_the_structures_mesh": 0.0, "parting_Ir1–O14_Å": 3.24, "bonded": "Ir to 4 Ir; C to 1 Ir (×2); O to 2 Ir"}, "after": {"eV_against_the_top_on_the_structures_mesh": -0.03, "parting_Ir1–O14_Å": 3.37, "bonded": "Ir to 4 Ir; C to 1 Ir (×3); O to 2 Ir; O to 1 Ir"}}, "at_the_top": {"bonds_to_the_slab_Å": {"Ir1–Ir(s)": [2.53, 2.53, 2.56, 2.57], "C2–Ir(s)": [2.13], "O6–Ir(s)": [2.14, 2.26], "C7–Ir(s)": [2.16]}, "own_bonds_Å": {"C2–C5": 1.44, "C5–O6": 1.34, "C5–C7": 1.47, "C7–C9": 1.47, "C9–C10": 1.51, "C9–O14": 1.25}, "bader_charge_e": -0.72, "bader_charges_e": {"Ir1": -0.1, "C2": -0.1, "C5": 0.56, "O6": -1.01, "C7": -0.12, "C9": 0.89, "C10": -0.01, "O14": -1.08}, "work_function_eV": {"clean": 5.81, "with_it": 4.66}, "d_band_centre_of_the_bonded_atoms_when_clean_eV": -2.02, "largest_move_of_a_slab_atom_Å": 0.12, "wavenumbers_cm-1": "48i 85 96 102 109 145 153 163 168 222 276 338 401 431 440 516 527 606 644 754 835 885 932 946 951 978 987 1138 1216 1247 1327 1366 1385 1395 1411 1533 2796 2952 2998 3022 3029 3081", "structure_Å": "Ir1 0.00 0.00 1.68; C2 1.05 6.89 2.17; H3 0.40 7.72 2.45; H4 1.99 6.83 2.73; C5 0.37 5.63 1.96; O6 -0.94 5.64 1.68; C7 1.04 4.35 2.19; H8 2.01 4.45 2.68; C9 0.23 3.22 2.68; C10 0.91 2.30 3.66; H11 0.79 2.70 4.69; H12 1.98 2.19 3.46; H13 0.41 1.30 3.65; O14 -0.95 3.02 2.36; Ir(s) -1.40 1.37 0.03; Ir(s) -1.40 -1.33 0.05; Ir(s) 1.39 1.40 0.04; Ir(s) 1.40 -1.32 0.05; Ir(s) 1.40 6.92 0.07; Ir(s) -1.43 4.10 0.10; Ir(s) -1.41 6.95 0.05; Ir(s) 1.41 4.10 0.08"}}, "run_times": ["a search for a fragment's poses with the learned potential PET-MAD (94 atoms): 1,126 s on 16 vCPUs (Intel Xeon).", "a search for a step's saddles with the learned potential PET-MAD (94 atoms): 1,387 s on 16 vCPUs (AMD EPYC).", "rev-vdW-DF2 search for a saddle and its ends in our DFT code, with the learned potential PET-MAD choosing the steps (94 atoms): 634 s on 16 vCPUs (Intel Xeon).", "rev-vdW-DF2 relaxation of a slab in our DFT code (80 atoms): 58 s on 16 vCPUs (Intel Xeon).", "rev-vdW-DF2 single point on a slab in our DFT code, with a search for lower electronic states, 3 runs (80 to 94 atoms): 29 to 1,341 s each on 16 vCPUs (AMD EPYC, Intel Xeon).", "r²SCAN+rVV10 single point on a slab in our DFT code, with a search for lower electronic states, 2 runs (80 to 94 atoms): 193 to 278 s each on 16 vCPUs (AMD EPYC).", "optB88-vdW single point on a slab in our DFT code, with a search for lower electronic states, 2 runs (80 to 94 atoms): 49 to 191 s each on 16 vCPUs (AMD EPYC, Intel Xeon).", "RPBE single point on a slab in our DFT code, with a search for lower electronic states, 2 runs (80 to 94 atoms): 56 to 80 s each on 16 vCPUs (AMD EPYC, Intel Xeon).", "searches for saddles and their ends with a learned potential, and not DFT (94 atoms): 14 s on one shared H100.", "rev-vdW-DF2 force constants of an adsorbate by finite differences in our DFT code, 3 runs (94 atoms): 516 to 2,322 s each on 16 vCPUs (AMD EPYC, Intel Xeon)."]}